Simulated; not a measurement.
{"formula": "CuZnNiF6", "space_group": "P4_2nm", "property": "infrared spectrum", "method": {"name": "r²SCAN+U (U = 2.4 eV on Ni), from the harmonic vibrations at Γ and the Born charges, with those charges from Berry phases, and with the electronic permittivity in HSE06", "program": "dft", "known_error": "In our tests of r²SCAN on 200 measured infrared and Raman lines of 41 crystals, half of the frequencies were within 1.6% and nine in ten within 7%, soft ones worst, but no intensity was compared with a measurement; none of those tests was on a magnet."}, "notes": ["In our tests HSE06's electronic permittivity was 5% below the measured one in MnO, and 7 to 25% below PBEsol+U's in four oxides.", "By symmetry, the optical modes are 3B1 + 9B2, seen in Raman spectra alone; 8A1 + 14E, seen in both Raman and infrared spectra; and 3A2, seen in neither.", "Only a few kinds of bond are examined in naming a mode's motion, so it may also stretch others.", "The lines are at their harmonic, transverse frequencies. Stability away from Γ wasn't calculated. Intensities are areas, averaged over directions and for a mole of the formula as it's written. A relative one has the largest as 100, and is null where symmetry forbids the line. Brackets give the direction of the field that is absorbed. Only the main shares of the kinetic energy are given.", "The remaining notes are on the crystal's structure and ground state.", "r²SCAN+U can choose the wrong magnetic order, or give one to a crystal that really has none."], "caution": "Some of these results are doubtful; see the notes after them.", "structure": {"cell": {"a": 4.611, "c": 9.516}, "sites": [["Cu", "2a", 0, 0, 0], ["Zn", "2a", 0, 0, 0.3319], ["Ni", "2a", 0, 0, 0.6667], ["F", "4c", 0.1979, 0.1979, 0.829], ["F", "4c", 0.2048, 0.2048, 0.5016], ["F", "4c", 0.1999, 0.1999, 0.1683]], "relaxed_in": "r²SCAN+U (U = 2.4 eV on Ni)", "starting_structure": "a calculated one from the Alexandria database"}, "values": {"infrared_active_lines": 22, "strongest_line_cm-1": 435, "its_intensity_km_per_mol": 752, "total_intensity_km_per_mol": 2007, "highest_polar_longitudinal_frequency_cm-1": 553, "lines": [{"frequency_cm-1": 57, "symmetry": "E (⊥ c)", "relative_intensity": 0, "raman_active": true, "kinetic_energy": "F 51%, Zn 30%, Ni 19%"}, {"frequency_cm-1": 61, "symmetry": "B1", "relative_intensity": null, "raman_active": true, "kinetic_energy": "F 100%"}, {"frequency_cm-1": 98, "symmetry": "E (⊥ c)", "relative_intensity": 0, "raman_active": true, "kinetic_energy": "Cu 53%, F 22%, Zn 16%"}, {"frequency_cm-1": 128, "symmetry": "A2", "relative_intensity": null, "raman_active": false, "kinetic_energy": "F 100%"}, {"frequency_cm-1": 133, "symmetry": "E (⊥ c)", "relative_intensity": 4, "raman_active": true, "kinetic_energy": "F 54%, Zn 31%"}, {"frequency_cm-1": 148, "symmetry": "B2", "relative_intensity": null, "raman_active": true, "kinetic_energy": "Zn 40%, Cu 31%, Ni 16%"}, {"frequency_cm-1": 159, "symmetry": "A2", "relative_intensity": null, "raman_active": false, "kinetic_energy": "F 100%"}, {"frequency_cm-1": 177, "symmetry": "E (⊥ c)", "relative_intensity": 12, "raman_active": true, "kinetic_energy": "F 73%"}, {"frequency_cm-1": 189, "symmetry": "E (⊥ c)", "relative_intensity": 0, "raman_active": true, "kinetic_energy": "F 73%, Cu 19%"}, {"frequency_cm-1": 197, "symmetry": "B2", "relative_intensity": null, "raman_active": true, "kinetic_energy": "Ni 36%, Zn 32%, F 28%"}, {"frequency_cm-1": 201, "symmetry": "E (⊥ c)", "relative_intensity": 27, "raman_active": true, "kinetic_energy": "F 67%, Cu 27%"}, {"frequency_cm-1": 205, "symmetry": "B2", "relative_intensity": null, "raman_active": true, "kinetic_energy": "Cu 40%, F 31%, Ni 21%"}, {"frequency_cm-1": 207, "symmetry": "E (⊥ c)", "relative_intensity": 0, "raman_active": true, "kinetic_energy": "F 56%, Zn 24%, Cu 19%"}, {"frequency_cm-1": 224, "symmetry": "A1 (∥ c)", "relative_intensity": 5, "raman_active": true, "kinetic_energy": "Zn 72%"}, {"frequency_cm-1": 227, "symmetry": "B1", "relative_intensity": null, "raman_active": true, "kinetic_energy": "F 100%"}, {"frequency_cm-1": 230, "symmetry": "B1", "relative_intensity": null, "raman_active": true, "kinetic_energy": "F 100%"}, {"frequency_cm-1": 238, "symmetry": "E (⊥ c)", "relative_intensity": 2, "raman_active": true, "kinetic_energy": "Ni 46%, F 33%, Zn 17%"}, {"frequency_cm-1": 254, "symmetry": "A1 (∥ c)", "relative_intensity": 0, "raman_active": true, "kinetic_energy": "Cu 51%, Ni 44%"}, {"frequency_cm-1": 258, "symmetry": "A2", "relative_intensity": null, "raman_active": false, "kinetic_energy": "F 100%"}, {"frequency_cm-1": 268, "symmetry": "E (⊥ c)", "relative_intensity": 0, "raman_active": true, "kinetic_energy": "Ni 34%, Zn 24%, Cu 23%"}, {"frequency_cm-1": 294, "symmetry": "E (⊥ c)", "relative_intensity": 0, "raman_active": true, "kinetic_energy": "F 90%", "motion": "stretches Ni–F"}, {"frequency_cm-1": 321, "symmetry": "A1 (∥ c)", "relative_intensity": 74, "raman_active": true, "kinetic_energy": "F 62%, Ni 21%", "motion": "stretches Ni–F and Cu–F"}, {"frequency_cm-1": 324, "symmetry": "E (⊥ c)", "relative_intensity": 0, "raman_active": true, "kinetic_energy": "F 91%", "motion": "stretches Cu–F"}, {"frequency_cm-1": 349, "symmetry": "A1 (∥ c)", "relative_intensity": 5, "raman_active": true, "kinetic_energy": "F 97%"}, {"frequency_cm-1": 358, "symmetry": "B2", "relative_intensity": null, "raman_active": true, "kinetic_energy": "F 85%"}, {"frequency_cm-1": 371, "symmetry": "A1 (∥ c)", "relative_intensity": 1, "raman_active": true, "kinetic_energy": "F 94%"}, {"frequency_cm-1": 381, "symmetry": "B2", "relative_intensity": null, "raman_active": true, "kinetic_energy": "F 91%"}, {"frequency_cm-1": 391, "symmetry": "A1 (∥ c)", "relative_intensity": 0, "raman_active": true, "kinetic_energy": "F 99%", "motion": "stretches Ni–F and Cu–F"}, {"frequency_cm-1": 404, "symmetry": "B2", "relative_intensity": null, "raman_active": true, "kinetic_energy": "F 90%", "motion": "stretches Cu–F and Ni–F"}, {"frequency_cm-1": 408, "symmetry": "E (⊥ c)", "relative_intensity": 9, "raman_active": true, "kinetic_energy": "F 78%, Cu 18%", "motion": "stretches Cu–F"}, {"frequency_cm-1": 419, "symmetry": "E (⊥ c)", "relative_intensity": 25, "raman_active": true, "kinetic_energy": "F 79%", "motion": "stretches Ni–F"}, {"frequency_cm-1": 435, "symmetry": "E (⊥ c)", "relative_intensity": 100, "raman_active": true, "kinetic_energy": "F 76%, Ni 20%", "motion": "stretches Ni–F"}, {"frequency_cm-1": 458, "symmetry": "B2", "relative_intensity": null, "raman_active": true, "kinetic_energy": "F 85%", "motion": "stretches Cu–F"}, {"frequency_cm-1": 469, "symmetry": "B2", "relative_intensity": null, "raman_active": true, "kinetic_energy": "F 78%, Ni 16%", "motion": "stretches Ni–F"}, {"frequency_cm-1": 493, "symmetry": "A1 (∥ c)", "relative_intensity": 0, "raman_active": true, "kinetic_energy": "F 99%", "motion": "stretches Cu–F"}, {"frequency_cm-1": 518, "symmetry": "A1 (∥ c)", "relative_intensity": 0, "raman_active": true, "kinetic_energy": "F 98%", "motion": "stretches Ni–F"}, {"frequency_cm-1": 536, "symmetry": "B2", "relative_intensity": null, "raman_active": true, "kinetic_energy": "F 99%", "motion": "stretches Ni–F"}]}, "ground_state": {"method": "r²SCAN+U", "program": "dft", "energy_above_hull_meV_per_atom": 21, "magnetic_order": "ferrimagnetic", "kind_of_order_is_decided_in_this_method": false}, "notes_on_the_results": {"notes": ["The Born charges, as means over directions and each element's atoms, are 2.20 for Cu, 2.34 for Zn, 2.17 for Ni and −1.12 for F. A line's dipole needn't follow from the mean Born charges, since their principal values run from −1.70 to −0.59 for F.", "In this method a strain lowers the structure's energy, so it is mechanically unstable, and these values are for it undistorted.", "The remaining notes are on the crystal's structure and ground state.", "The magnetic order is undecided, since the lowest states are too close to rank with confidence.", "The crystal has moments on Cu, which has no U, and in our tests on such compounds the gap in r²SCAN+U was typically a third of HSE06's."]}, "run_times": {"this_property": ["r²SCAN+U finite-difference Γ-point phonons with their ground state (18 atoms, 128 k-points, spin-polarised): 5.5 min on 16 vCPUs (Intel Xeon).", "r²SCAN+U single point with Berry-phase polarisation, 22 runs (18 atoms, 256 k-points, spin-polarised): 21 to 74 s each on 16 vCPUs, summing to 17 min.", "HSE06 single point (18 atoms, 75 k-points, spin-polarised): 99 s on 16 vCPUs (Intel Xeon).", "HSE06 DFPT permittivity and Born charges with their ground state (18 atoms, 75 k-points, further k-points of its own for the field's response, spin-polarised): 6.2 min on 32 vCPUs (Intel Xeon).", "Together these used 9.6 vCPU-hours."]}}